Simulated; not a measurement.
{"material": "amorphous Mg₀.₉Sc₀.₁O₁.₀₅ on 4H-SiC", "family": "amorphous insulators on GaN and silicon carbide", "design": {"channel": "4H-SiC", "host": "Mg", "guest": "Sc", "share": 0.1, "nitrogen": 0}, "what": "band alignment of amorphous Mg₀.₉Sc₀.₁O₁.₀₅ on 4H-SiC(0001)", "method": "The line-up is the mean of 4 stacks in r²SCAN, and the insulator's edges are the median of 4 vibrating cells in dielectric-dependent PBE0. All were quenched with the learned potential PET-MAD. The channel's edges are HSE06's, with spin–orbit coupling. The code is our DFT code, but for the channel's lattice and spin–orbit shift and the permittivity, which are VASP's. The interfaces are abrupt, with no interlayer. A stack has a gap if r²SCAN gives it over 0.3 eV at its one k-point. The others are averaged in, and the barriers are unsound if they are the majority. VASP is version 6.6.1, in our patched build r9 for the channel, and its unpatched build for the permittivity. Stacks and cells of the glass are tested by their structures, with limits of our own, and those that fail are left out of the means. A stack fails if no chain of bonds leads through its insulator, if it holds a molecule of N₂, or if it partly crystallised. A cell of the glass fails for either of the last two reasons, and also counts as partly crystallised if neighbouring cations' bond-order vectors q₆ overlap by over 0.5 on average. One with a bond between two anions is also run in r²SCAN on 2×2×2 k-points, and fails unless it has a gap of at least 0.5 eV there. Any that fail several tests are counted under only one. The method's own check against measurements was made without these tests. The optical permittivity is from r²SCAN in VASP.", "check_against_measurements": {"summary": "Barriers for holes were compared with 18 photoemission values from three groups, mostly of simple oxides on GaN. A change of insulator within one group's values was 0.63 eV off, against 1.03 eV for predicting no change, but among the metal oxides alone it was hardly better than predicting no change. Barriers for electrons failed the same check (1.6 eV off, no better than no change), and oxynitrides, the interface's own dipole and the other properties are unchecked.", "properties": {"barrier for holes": {"bar": "missed, with an error in a change of 0.63 eV, where 0.5 was allowed and predicting no change gives 1.03", "least_change_taken_as_resolved": "0.65 eV"}}, "failed": {"barrier for electrons": "an error in a change of 1.63 eV, against a bar of 0.50 and 1.60 for predicting no change"}}, "known_limit": "Against 12 measured cases on GaN and SiC, ten of this method's conduction edges were within about 0.8 eV, as often high as low. MgO's was about 3 eV too low, and that of an oxide of Al and Ti 1.5 eV too high. So a change in the barrier for electrons between insulators was no better than predicting none.", "caveats": ["By our own rule, a cell is partly crystallised if its cations' strongest Bragg peak is over half a perfect crystal's. Glassy ones have 0.15 to 0.4 of it, and some lie between.", "The hybrid's gaps of these glasses can miss those of real films by about 2 eV either way. Silica's is 9.9 eV against a measured 8.9 (Afanas'ev and Stesmans, 2000), and MgO's barriers on GaN are 2.3 eV for holes and 0.1 for electrons, against a measured 1.2 and 2.8 (Supardan and colleagues, 2019)."], "percent_of_stacks_with_a_gap": null, "channel_gap_ev": 3.137, "values": {"electron_barrier_ev": null, "hole_barrier_ev": null, "insulator_gap_ev": 5.601, "density_g_cm3": 2.96, "optical_permittivity": 3.025}, "standard_errors_of_sampling": {"electron_barrier_ev": null, "hole_barrier_ev": null, "insulator_gap_ev": 0.103, "density_g_cm3": 0.045, "optical_permittivity": 0.021}, "tests_of_the_structures": {"stacks": {"calculated": 10, "passed": 4, "partly_crystallised": 6}, "cells_of_the_glass": {"calculated": 6, "passed": 4, "partly_crystallised": 2}}, "definitions": "The barrier for holes is the channel's valence edge less the insulator's, and that for electrons is the insulator's conduction edge less the channel's. By our own rule, the glass's valence edge passes over one filled level for every 20 anions, which in oxides usually puts it 0.2 to 0.7 eV under the highest, and with nitrogen can put it further. Its conduction edge passes over up to as many empty levels that are spread over fewer than ten atoms.", "notes_on_the_results": {"why_null": "On GaN, this method put the conduction edge about 3 eV too low for MgO, and 1.5 eV too high for an oxide of Al and Ti, so it gives no barrier for electrons for insulators like those. Values of percent_of_stacks_with_a_gap and hole_barrier_ev that aren't known to be sound are left out."}, "run_times": ["r²SCAN and HSE06 on the channel's crystal in our DFT code (8 atoms): 8 s on 16 vCPUs (Intel Xeon).", "melt, quench and vibrations of the glass with PET-MAD, 6 runs (127 atoms): 2,487 to 2,578 s each on 4 vCPUs (AMD EPYC).", "r²SCAN relaxation of the glass in our DFT code, 6 runs (127 atoms): 144 to 797 s each on 16 vCPUs (AMD EPYC).", "levels of the glass in our DFT code, once with HSE06 and twice with dielectric-dependent PBE0, 6 runs (127 atoms): 471 to 939 s each on 16 vCPUs (AMD EPYC, Intel Xeon).", "melt and quench of the insulator on the channel with PET-MAD, 10 runs (301 atoms): 1,082 to 2,079 s each on 16 vCPUs (AMD EPYC, Intel Xeon).", "r²SCAN relaxation of the stack in our DFT code, 10 runs (397 atoms): 174 to 667 s each on 16 vCPUs (AMD EPYC, Intel Xeon)."]}